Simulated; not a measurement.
{"material": "amorphous SiO₂/largely crystalline HfO₂ with an oxide layer of 50% C and 50% Sr", "family": "dipole layers between amorphous silica and largely crystalline hafnia", "design": {"dopant": "C", "codopant": "Sr", "share": 50}, "added_cations_1e14_per_cm2": {"C": 3.63, "Sr": 3.63}, "method": "Learned potentials made this structure. NEP89 quenched the two films, and PET-MAD relaxed them, and then, with every mass set to 25 u, melted the middle of the stack at 5000 K, held it at 3200 K for 4.5 ps, cooled it to 1400 K in 9 ps and then to 100 K, and relaxed it. r²SCAN at 500 eV (PAW, Γ point, dipole correction) then relaxed it for up to 12 steps, towards 0.12 eV/Å. Atoms tagged 0 stayed where the potentials put them, and those tagged 2 moved as one body. The undoped stacks' and crystalline oxides' values were calculated beforehand in the DFT code, with the same PAW files. A threshold shift is the vacuum step of a blank, which is the same stack with a layer of HfO₂, less this stack's. In trials with C alone, no chain of bonds joined the silica to the hafnia in 12 of 16 cells. The shift of such a cell is that of two separate faces with the oxide between them, and not of a bonded gate stack. About half of the carbon was free CO₂.", "check_against_measurements": "This method missed its check: for six elements, differences between mean shifts were 0.32 V off, where 0.25 was allowed and predicting no change gives 0.44. That supports a large change's direction, and not its size. The other quantities are unchecked. No measured shift was compared for C. Measured with Sr alone, in other stacks: the most negative of five caps of unknown dose (Kirsch et al., Applied Physics Letters, 2008), whose shifts were 0.25 to 0.6 V in size (Sivasubramani et al., VLSI Symposium 2007).", "limits": "There is no silicon channel, gate metal or fixed charge, and the layer was put at the interface by hand. The potentials have no explicit long-range electrostatics. PET-MAD's energies favour large dipoles more than r²SCAN's do, so it probably exaggerates differences between layers. The slab's free faces can set its gap. The melt's height is fixed by an assumed volume for each oxide, which the added thickness mostly repeats.", "note": "This is one small glass. Its step scatters from glass to glass by 0.6 to 1.2 V, depending on the layer, so only the mean of many is a prediction. A state's shares are as the DFT code divides it among the atoms, and another division would give other shares.", "zero_of_the_shifts": "The blank only adds HfO₂ to HfO₂, which should shift nothing, yet its vacuum step lies 0.26 ± 0.05 V from that of the stack with no layer, for an unknown cause. So the zero of these shifts is unsure by about that much, and those from the blank were mostly more negative than the measured ones.", "threshold_shift_of_all_cells_V": {"mean": -0.908, "standard_error": 0.102, "cells": 125, "mean_from_the_stack_with_no_layer": -0.639}, "r2SCAN": {"vacuum_step_hafnia_less_silica_eV": 0.571, "slab_gap_eV": 3.474, "highest_filled_state_shares": {"O": 0.95, "Si": 0.0, "Hf": 0.05, "C": 0.0, "Sr": 0.0}, "lowest_empty_state_shares": {"O": 0.64, "Si": 0.33, "Hf": 0.0, "C": 0.01, "Sr": 0.02}, "threshold_shift_V": -2.393, "largest_force_left_eV_per_angstrom": 0.221, "dopants": {"C": {"effective_coordination_number": 2.24, "oxygen_bond_angstrom": 1.192, "share_of_its_oxygens_on_Si": 0.0, "share_of_its_oxygens_on_Hf": 0.22}, "Sr": {"effective_coordination_number": 5.51, "oxygen_bond_angstrom": 2.544, "share_of_its_oxygens_on_Si": 0.29, "share_of_its_oxygens_on_Hf": 0.54}}, "Si_O_Si_bridges": 46, "oxygens_on_one_Si": 4, "O_O_bonds": 0}, "structure_from_the_learned_potentials": {"cell_angstrom": [10.5, 10.5, 30.0], "elements": "O O Si O O O O O O Si Si Si Si O O Si O Si O O O Si Si O O Si O O Si O O O O Si O Si Si O O Si O O O O O O O O Si O O O Si O O O O Si Si Si Si O Si Si O O O O O Si O O Hf O O Hf O Hf Hf O O O Hf Hf O O Hf O Hf O Hf O O O Hf O Hf O O O O O Hf O O O O O O O O O O O O O O O O Hf O O Hf Hf O O O Hf O O Hf Hf O O O Hf O O Hf Hf O Hf Hf Hf O O O O O C O O O Sr O O C C C Sr Sr O O Sr", "tags": "11001001010010001110111011101010100111100110100101100101011000010011101021212121212121112222221211111221222211121111211111121122221122221221212211111111111111111111", "positions_angstrom": [[1.787, 5.363, 10.789], [4.206, 8.976, 10.022], [0.344, 5.976, 6.374], [9.718, 9.804, 5.563], [3.794, 3.698, 10.262], [4.152, 6.838, 8.061], [7.251, 0.693, 5.447], [9.363, 4.202, 11.626], [0.529, 8.757, 7.682], [6.712, 9.558, 11.486], [0.458, 9.596, 9.054], [3.5, 6.407, 6.634], [6.056, 6.742, 12.649], [6.832, 5.11, 6.924], [0.654, 3.058, 8.106], [5.507, 4.121, 6.793], [6.918, 10.084, 9.952], [9.562, 8.585, 11.444], [8.152, 5.493, 9.465], [6.113, 8.684, 8.067], [1.475, 2.661, 10.522], [4.697, 2.61, 9.536], [8.619, 5.588, 11.069], [4.323, 5.068, 6.177], [0.338, 9.206, 12.261], [1.066, 0.185, 12.747], [4.38, 4.46, 14.748], [5.189, 3.599, 8.301], [0.456, 2.12, 9.389], [5.562, 2.706, 5.921], [7.334, 5.908, 12.054], [8.28, 10.356, 7.65], [6.038, 0.354, 12.232], [6.818, 10.139, 8.334], [4.544, 0.043, 5.531], [2.398, 3.934, 11.043], [4.383, 4.226, 13.189], [3.792, 1.142, 9.572], [9.704, 9.123, 9.919], [5.759, 1.071, 6.084], [3.595, 9.379, 7.681], [5.897, 8.142, 11.763], [6.038, 2.26, 10.375], [9.48, 6.137, 7.304], [2.903, 3.803, 12.614], [8.721, 3.647, 7.654], [3.735, 7.748, 5.672], [1.86, 9.315, 9.814], [0.486, 8.895, 6.047], [9.496, 2.111, 10.093], [9.57, 6.94, 11.358], [1.92, 6.02, 6.852], [4.563, 8.34, 8.485], [7.926, 2.132, 12.262], [1.916, 9.595, 5.603], [4.761, 5.721, 12.412], [0.292, 7.362, 5.478], [3.123, 10.307, 10.264], [6.34, 1.963, 11.948], [8.717, 0.44, 6.179], [3.476, 9.358, 6.053], [0.119, 4.393, 5.896], [10.071, 3.192, 6.89], [9.383, 2.51, 11.666], [9.642, 1.796, 6.177], [0.574, 0.648, 8.678], [2.496, 0.174, 11.755], [10.499, 1.487, 12.424], [5.47, 3.025, 12.803], [8.234, 5.179, 7.791], [8.2, 9.199, 12.06], [5.866, 0.78, 7.68], [6.69, 5.894, 23.026], [1.451, 5.712, 18.9], [4.941, 7.008, 22.735], [6.789, 6.673, 18.994], [6.688, 4.522, 24.498], [4.926, 4.218, 20.368], [1.442, 3.231, 24.126], [4.862, 5.567, 18.816], [3.191, 4.522, 24.497], [5.492, 8.119, 19.367], [8.441, 8.481, 24.122], [3.123, 1.747, 19.269], [1.443, 9.736, 22.54], [4.444, 0.228, 18.757], [8.426, 4.148, 20.359], [10.259, 5.675, 20.903], [3.189, 5.894, 23.024], [3.19, 9.772, 24.498], [10.191, 0.648, 23.022], [10.19, 4.524, 24.499], [3.191, 2.081, 24.553], [6.691, 7.331, 24.551], [1.438, 9.526, 20.307], [1.442, 4.486, 22.542], [10.194, 6.918, 19.335], [8.322, 8.031, 19.2], [6.7, 5.697, 20.817], [3.184, 3.115, 20.771], [2.739, 2.051, 16.327], [8.439, 4.486, 22.543], [8.441, 3.23, 24.126], [10.281, 8.384, 20.73], [10.191, 2.083, 24.55], [3.19, 7.33, 24.549], [4.941, 1.759, 22.736], [10.191, 7.334, 24.55], [10.224, 3.135, 20.759], [3.706, 7.567, 17.047], [5.964, 7.219, 14.194], [8.439, 9.736, 22.538], [6.701, 10.481, 20.753], [8.876, 0.256, 18.816], [8.609, 5.562, 18.879], [3.098, 0.421, 20.91], [8.44, 7.01, 22.735], [3.188, 5.668, 20.827], [6.657, 3.166, 20.469], [3.158, 6.904, 18.994], [3.131, 8.374, 20.402], [4.641, 2.943, 18.665], [10.251, 1.747, 19.258], [6.69, 0.645, 23.026], [1.274, 8.184, 18.643], [10.278, 0.433, 20.898], [10.19, 9.774, 24.492], [1.442, 8.481, 24.122], [4.94, 9.732, 22.541], [1.442, 1.762, 22.735], [8.599, 9.638, 20.384], [1.475, 4.309, 20.425], [4.942, 4.484, 22.54], [6.691, 2.081, 24.552], [6.691, 9.772, 24.497], [4.941, 8.478, 24.124], [4.592, 9.916, 15.59], [8.44, 1.762, 22.734], [3.19, 0.645, 23.026], [5.426, 7.836, 16.034], [1.44, 7.011, 22.734], [4.806, 9.644, 20.38], [10.19, 5.896, 23.026], [4.942, 3.23, 24.124], [8.137, 3.28, 15.913], [1.447, 2.928, 18.855], [6.511, 9.55, 16.564], [1.475, 0.404, 18.767], [0.223, 6.443, 15.314], [9.024, 2.598, 16.215], [2.078, 7.076, 14.078], [5.87, 1.179, 16.24], [9.917, 1.898, 16.453], [2.274, 9.809, 16.506], [6.512, 6.528, 16.979], [1.408, 3.646, 15.298], [1.148, 6.74, 14.695], [2.076, 2.852, 15.793], [5.657, 10.459, 16.123], [5.518, 4.117, 16.672], [2.666, 7.293, 11.504], [8.687, 2.886, 18.753], [1.454, 0.042, 14.266], [6.701, 1.421, 18.65]]}, "structure_after_r2SCAN": {"cell_angstrom": [10.5, 10.5, 30.0], "elements": "O O Si O O O O O O Si Si Si Si O O Si O Si O O O Si Si O O Si O O Si O O O O Si O Si Si O O Si O O O O O O O O Si O O O Si O O O O Si Si Si Si O Si Si O O O O O Si O O Hf O O Hf O Hf Hf O O O Hf Hf O O Hf O Hf O Hf O O O Hf O Hf O O O O O Hf O O O O O O O O O O O O O O O O Hf O O Hf Hf O O O Hf O O Hf Hf O O O Hf O O Hf Hf O Hf Hf Hf O O O O O C O O O Sr O O C C C Sr Sr O O Sr", "tags": "11001001010010001110111011101010100111100110100101100101011000010011101021212121212121112222221211111221222211121111211111121122221122221221212211111111111111111111", "positions_angstrom": [[1.761, 5.394, 10.662], [4.209, 8.995, 10.003], [0.344, 5.976, 6.374], [9.718, 9.804, 5.563], [3.742, 3.668, 10.199], [4.152, 6.838, 8.061], [7.251, 0.693, 5.447], [9.394, 4.164, 11.573], [0.529, 8.757, 7.682], [6.736, 9.544, 11.449], [0.458, 9.596, 9.054], [3.5, 6.407, 6.634], [6.1, 6.719, 12.5], [6.832, 5.11, 6.924], [0.654, 3.058, 8.106], [5.507, 4.121, 6.793], [6.957, 10.108, 9.933], [9.561, 8.559, 11.414], [8.172, 5.484, 9.434], [6.113, 8.684, 8.067], [1.417, 2.688, 10.524], [4.665, 2.587, 9.499], [8.65, 5.548, 11.028], [4.323, 5.068, 6.177], [0.369, 9.173, 12.178], [1.085, 0.166, 12.645], [4.429, 4.503, 14.616], [5.189, 3.599, 8.301], [0.434, 2.118, 9.383], [5.562, 2.706, 5.921], [7.328, 5.802, 11.939], [8.28, 10.356, 7.65], [6.028, 0.322, 12.189], [6.818, 10.139, 8.334], [4.544, 0.043, 5.531], [2.359, 3.97, 10.97], [4.375, 4.271, 13.072], [3.754, 1.137, 9.469], [9.695, 9.095, 9.886], [5.759, 1.071, 6.084], [3.595, 9.379, 7.681], [5.971, 8.094, 11.573], [5.996, 2.209, 10.329], [9.48, 6.137, 7.304], [2.874, 3.885, 12.531], [8.721, 3.647, 7.654], [3.735, 7.748, 5.672], [1.864, 9.28, 9.776], [0.486, 8.895, 6.047], [9.461, 2.077, 10.05], [9.567, 6.916, 11.338], [1.92, 6.02, 6.852], [4.563, 8.34, 8.485], [7.896, 2.127, 12.205], [1.916, 9.595, 5.603], [4.758, 5.752, 12.276], [0.292, 7.362, 5.478], [3.117, 10.302, 10.19], [6.312, 1.933, 11.904], [8.717, 0.44, 6.179], [3.476, 9.358, 6.053], [0.119, 4.393, 5.896], [10.071, 3.192, 6.89], [9.362, 2.475, 11.627], [9.642, 1.796, 6.177], [0.574, 0.648, 8.678], [2.474, 0.231, 11.635], [10.469, 1.438, 12.373], [5.434, 3.029, 12.704], [8.234, 5.179, 7.791], [8.221, 9.202, 12.04], [5.866, 0.78, 7.68], [7.43, 5.596, 22.284], [2.122, 5.398, 18.162], [5.681, 6.709, 21.994], [7.536, 6.4, 18.286], [7.429, 4.223, 23.757], [5.649, 3.96, 19.647], [2.183, 2.932, 23.385], [5.568, 5.382, 18.135], [3.932, 4.223, 23.755], [6.338, 8.054, 18.223], [9.181, 8.182, 23.38], [3.862, 1.504, 18.544], [2.184, 9.437, 21.798], [5.194, 0.014, 18.014], [9.154, 3.858, 19.633], [10.969, 5.369, 20.16], [3.93, 5.596, 22.282], [3.93, 9.473, 23.756], [10.931, 0.349, 22.28], [10.931, 4.225, 23.757], [3.931, 1.782, 23.811], [7.431, 7.032, 23.809], [2.182, 9.234, 19.614], [2.182, 4.187, 21.801], [10.884, 6.638, 18.614], [9.052, 7.753, 18.514], [7.393, 5.439, 20.104], [3.912, 2.828, 20.055], [3.323, 1.906, 15.761], [9.179, 4.187, 21.802], [9.181, 2.932, 23.384], [11.019, 8.091, 20.019], [10.931, 1.784, 23.809], [3.93, 7.032, 23.807], [5.681, 1.46, 21.994], [10.931, 7.035, 23.808], [10.941, 2.825, 20.042], [4.266, 7.429, 16.467], [6.183, 7.228, 13.995], [9.179, 9.437, 21.796], [7.441, 10.181, 19.99], [9.625, -0.031, 18.076], [9.293, 5.282, 18.163], [3.873, 0.118, 20.16], [9.18, 6.711, 21.993], [3.875, 5.374, 20.098], [7.381, 2.904, 19.715], [3.78, 6.576, 18.28], [3.932, 8.086, 19.614], [5.36, 2.732, 17.944], [10.975, 1.465, 18.529], [7.431, 0.346, 22.284], [1.961, 7.903, 17.95], [11.025, 0.137, 20.16], [10.93, 9.475, 23.75], [2.182, 8.182, 23.381], [5.681, 9.434, 21.8], [2.182, 1.464, 21.994], [9.349, 9.367, 19.657], [2.179, 4.01, 19.709], [5.682, 4.185, 21.799], [7.432, 1.782, 23.81], [7.432, 9.473, 23.756], [5.682, 8.18, 23.383], [5.145, 9.86, 15.102], [9.181, 1.463, 21.993], [3.931, 0.346, 22.285], [6.097, 7.884, 15.907], [2.181, 6.712, 21.992], [5.566, 9.375, 19.573], [10.93, 5.597, 22.285], [5.682, 2.931, 23.382], [8.841, 3.21, 15.166], [2.165, 2.652, 18.138], [7.175, 9.735, 15.912], [2.209, 0.126, 18.084], [0.328, 6.252, 15.773], [9.623, 2.402, 15.472], [1.888, 6.894, 14.18], [6.359, 1.259, 15.425], [10.397, 1.571, 15.699], [2.823, 9.545, 15.968], [7.249, 6.32, 16.309], [1.786, 3.566, 15.248], [1.113, 6.549, 14.98], [2.563, 2.757, 15.508], [6.212, 10.514, 15.452], [6.173, 3.964, 15.976], [2.572, 7.281, 11.567], [9.431, 2.625, 18.014], [1.591, -0.037, 14.104], [7.457, 1.165, 17.854]]}, "run_times": ["melt and quench of 2 cells with the learned potential PET-MAD, 64 runs (164 atoms): 3,120 to 6,365 s each on 4 vCPUs (AMD EPYC, Intel Xeon).", "r²SCAN relaxation, 126 runs (164 atoms): 110 to 1,113 s each on 16 vCPUs (AMD EPYC, Intel Xeon).", "HSE06 single point, 4 runs (164 atoms): 417 to 576 s each on 16 vCPUs (AMD EPYC)."]}